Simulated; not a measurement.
{"formula": "MnCu2Zn", "space_group": "Fm-3m", "property": "orbital make-up of the electronic states", "method": {"name": "r²SCAN, with Löwdin's projections of the states", "program": "our DFT code", "known_error": "In our tests on 61 crystals, our DFT code and VASP agreed within 0.05 eV on a centre and 1 point on a share nine times in ten, but another choice of orbitals often changes a share by 10 to 60% of itself, and typically moves a centre by 0.1 eV, or by 0.3 for an early metal's d and 0.7 for a metal's p."}, "notes": ["Our DFT code projects the states on free atoms' orbitals, made orthogonal by Löwdin's method, and our own script averages over energy, so counts and shares are approximate.", "A shell's centre is the mean energy of the middle 80% of its filled states, over all its element's atoms, and its marks are the means around their 10% and 90% points. Its count includes its share of the bonds, so a formally empty shell has one too.", "In our tests against measurement (in arXiv:1505.05245 and arXiv:2007.11150), r²SCAN put the d states of Zn and Cd 1.6 to 3.2 eV too high.", "Energies are from the Fermi level, and states are counted down to −12 eV, or −17 for Zn 3d. A shell may have gaps between its marks, so its centre is a mean and needn't be a level. Weight in a distant band can pull a mark far out, and the centre too.", "Densities of states are of both spins, and are converged to about 5%, except beside narrow peaks and in dips. Those at the Fermi level are averaged over about 0.1 eV, so beside a steep edge they take in its tail.", "The remaining notes are on the crystal's structure and ground state.", "r²SCAN can give a metal moments that are too large, or that the real one lacks, and can choose the wrong order."], "caution": "Some of these results are doubtful; see the notes after them.", "values": {"filled_shells": {"Mn 3d": {"electrons_per_atom": 5.7, "centre_eV": -3.16, "lower_mark_eV": -4.8, "upper_mark_eV": -1.3}, "Cu 3d": {"electrons_per_atom": 9.8, "centre_eV": -3.37, "lower_mark_eV": -4.5, "upper_mark_eV": -2.4}, "Zn 3d": {"electrons_per_atom": 10.0, "centre_eV": -7.52, "lower_mark_eV": -7.7, "upper_mark_eV": -7.0}}, "states_at_the_fermi_level_per_eV_per_atom": 0.4, "mean_states_per_eV_per_atom_in_ranges_from_the_fermi_level": {"−1.5 to 0 eV": 0.4, "−0.3 to 0 eV": 0.39, "0 to 0.3 eV": 0.41, "0 to 1.5 eV": 0.35}, "shares_at_the_fermi_level_percent": {"Mn 3d": 37, "Cu 3d": 12, "Zn 3d": 1, "the rest": 50}, "states_at_the_fermi_level_per_eV_per_atom_of_its_element": {"Mn 3d": 0.59, "Cu 3d": 0.098, "Zn 3d": 0.009}}, "structure": {"cell": {"a": 5.889}, "sites": [["Mn", "4a", 0, 0, 0], ["Cu", "8c", 0.25, 0.25, 0.25], ["Zn", "4b", 0.5, 0.5, 0.5]], "relaxed_in": "r²SCAN", "starting_structure": "a calculated one from the Alexandria database"}, "ground_state": {"method": "r²SCAN", "program": "our DFT code", "energy_above_hull_meV_per_atom": 27, "magnetic_order": "ferromagnetic"}, "notes_on_the_results": {"notes": ["Within 1.5 eV of the Fermi level the density of states, per eV and atom and averaged over about 0.1 eV, is highest (0.44) at the lower end of that range. Within 1.5 eV of the Fermi level it is lowest (0.27) at +0.85 eV.", "The rest of the states lies in shells that aren't named, such as most elements' outer s, or in no orbital, as between the atoms. At the Fermi level it is so large that the named shells are a poor description. Most metals' empty p shells aren't projected on, so their neighbours' counts and shares take in part of that weight."]}, "run_times": {"this_property": ["Our DFT code, r²SCAN single point with density of states, 2 runs (4 atoms, 19×19×19 k-mesh for the density of states, spin-polarised): 26 s (10×10×10 k-mesh) and 48 s (16×16×16 k-mesh) on 4 vCPUs (AMD EPYC)."]}}